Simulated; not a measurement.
{"formula": "Na4HgP2", "space_group": "R-3m", "property": "dielectric response", "method": {"name": "r²SCAN perturbation theory for the field, and r²SCAN+rVV10 finite displacements for the vibrations, at 0 K", "program": "dft", "known_error": "In our tests against measurements, in r²SCAN, electronic permittivities of main-group and closed-shell compounds were typically 4% too high (65 crystals), and static ones under 20 were 4% off (85, mostly measured at room temperature)."}, "notes": ["In our tests on crystals that have gaps under 1.5 eV and no Pb or Bi, the electronic permittivity was up to 40% off.", "The indices and the reflectance, at normal incidence, hold well below the gap and above the vibrations, and the polarisability is by Clausius and Mossotti's relation. A single permittivity is a mean over directions, and the single index and the reflectance follow from the mean electronic permittivity. The principal indices are listed lowest first, and the birefringence is their spread.", "Tensors have x along a and y in the plane of a and b, and a Born tensor is that of the atom at its site's listed position, with a row for each direction of the field. An element's sites are numbered in the structure's order.", "The listed frequencies are harmonic, at Γ and transverse, with each degenerate set given once. Stability away from Γ wasn't calculated.", "The values leave out spin–orbit coupling.", "The remaining notes are on the crystal's structure and ground state.", "Without spin–orbit coupling, a narrow gap in r²SCAN+rVV10 of a compound of Sb, Te, Hg or Tl can be too wide as well as too narrow."], "caution": "Some of these results are doubtful; see the notes after them.", "structure": {"cell": {"a": 4.949, "c": 25.442}, "sites": [["Na", "6c", 0, 0, 0.2066], ["Na", "6c", 0, 0, 0.4019], ["Hg", "3a", 0, 0, 0], ["P", "6c", 0, 0, 0.0937]], "relaxed_in": "r²SCAN+rVV10", "starting_structure": "a measured one from the Crystallography Open Database"}, "values": {"static_permittivity": 8.59, "electronic_permittivity": 5.3, "ionic_permittivity": 3.29, "refractive_index": 2.3, "principal_refractive_indices": [2.071, 2.071, 2.706], "birefringence": 0.635, "reflectance_below_the_gap": 0.156, "electronic_polarisability_Å3_per_formula_unit": 25.3, "static_permittivity_tensor": [[6.92, 0, 0], [0, 6.92, 0], [0, 0, 11.9]], "electronic_permittivity_tensor": [[4.29, 0, 0], [0, 4.29, 0], [0, 0, 7.32]], "born_charges_e": [{"site": "Na1", "mean": 1.11, "tensor": [[0.91, 0, 0], [0, 0.91, 0], [0, 0, 1.5]]}, {"site": "Na2", "mean": 0.9, "tensor": [[1.07, 0, 0], [0, 1.07, 0], [0, 0, 0.55]]}, {"site": "Hg", "mean": 0.43, "tensor": [[-0.56, 0, 0], [0, -0.56, 0], [0, 0, 2.4]]}, {"site": "P", "mean": -2.22, "tensor": [[-1.7, 0, 0], [0, -1.7, 0], [0, 0, -3.25]]}], "infrared_active_frequencies_cm-1": [74, 103, 162, 175, 211, 336], "permittivity_that_each_adds": [0.25, 0.43, 0.51, 0.17, 1.33, 0.59], "other_optical_frequencies_cm-1": [52, 109, 160, 185, 206, 345], "highest_polar_longitudinal_frequency_cm-1": 377}, "measured": ["The measured highest infrared-active phonon that isn't an LO mode is 350 cm⁻¹, the highest infrared-active mode, by far-infrared spectroscopy, on a powder pressed in polyethylene (Eisenmann and Somer, Zeitschrift für Naturforschung B, 1989).", "A measured frequency includes anharmonicity, which a harmonic one leaves out, and a mode that the measurement doesn't see can lie higher.", "Measured: highest zone-centre phonon 350 cm⁻¹ (powder, far-infrared absorption)."], "ground_state": {"method": "r²SCAN+rVV10", "program": "dft", "energy_above_hull_meV_per_atom": 0, "magnetic_order": "none"}, "notes_on_the_results": {"notes": ["The least direct gap is only 1.47 eV in r²SCAN+rVV10, whose gaps are usually too narrow, so the electronic permittivity and the figures that grow with it may be too large. In our tests r²SCAN's ε∞ was 7% above measurement in GaAs, but 29% in Cu₂O, whose band edge has d states.", "Of the 3.29 that the ions add to the mean permittivity, 1.33 comes from the vibration at 211 cm⁻¹ (kinetic energy 54% P and 46% Na), 0.59 from that at 336 cm⁻¹ (80% P and 19% Hg) and 0.51 from that at 162 cm⁻¹ (90% Na). The lowest vibration that adds 0.1 or more is at 74 cm⁻¹ (43% Hg, 38% Na and 19% P), and adds 0.25. The polar vibrations' mean frequency, weighted by what each adds and taken over inverse squares, is 150 cm⁻¹.", "The lowest optical vibration's kinetic energy is 50% Na and 50% P, and the highest one's 99% P.", "The structure's symmetry forbids piezoelectricity."]}, "run_times": {"this_property": ["r²SCAN+rVV10 finite-difference Γ-point phonons with their ground state (7 atoms, 196 k-points): 28 s on 16 vCPUs (AMD EPYC).", "r²SCAN DFPT permittivity and Born charges with their ground state (7 atoms, 196 k-points, further k-points of its own for the field's response): 16 s on 16 vCPUs (AMD EPYC).", "Together these used 12 vCPU-minutes."]}}